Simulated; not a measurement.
{"material": "amorphous Hf₇₉Y₂₁ oxide", "family": "amorphous high-κ oxides", "design": {"base": "Hf", "second": "Y", "second_percent": 21, "third": null, "third_percent": 0, "fourth": null, "fourth_percent": 0, "nitrogen": 0}, "nominal_atomic_percent": {"Hf": 27.29, "O": 65.46, "Y": 7.25}, "method": "One cell of this glass, which learned potentials quenched from the melt and DFT then relaxed. One cell's values scatter about the glass's. Springs kept the hot anions from pairing. So fast a quench leaves more disorder than a real glass has, and the composition may really crystallise or unmix. VASP then calculated the cells in r²SCAN+rVV10 at one k-point, without spin. A cell counts as relaxed if no force is over 0.15 eV/Å. A learned potential proposes how the ions follow a strain or a field, and directions in which it slides are pinned. That can leave one cell's modulus a fifth too high. The moduli are Voigt's averages, an upper bound. Neighbours are counted within 1.32 times the cation's usual distance to its three nearest anions, and their means are over the cations. The mean bond length averages each kind of bond's median. The formation energy is from the elements' crystals and molecules, whose runs had their own cutoff and k-meshes, with no correction. The electrons' responses are plain r²SCAN's. The spectrum is of independent electrons on a finer mesh, with the empty bands raised by HSE06's shift. Tauc's line is fitted where α is 30,000 to 200,000 per cm, and no gap is given where it ends well below the cells' lowest transitions. The index is at 633 nm, from ε∞ in a finite field, with that spectrum's dispersion.", "check_against_measurements": {"summary": "Against measurements on dense films and bulk glasses of oxides and oxynitrides, this method's mean error, and its root-mean-square error in a change, were: density 1% low and 5% (45 cases); Young's modulus 18% low and 21% (29 cases); index 1% high and 3% (34 cases); dielectric constant κ 3% low and 37% (76 cases); Tauc gap 13% low and 23% (31 cases, and 1 with no value). Over amorphous materials of all sorts, they were 1% high and 2% for 50 bond lengths, and 1% high and 13% for 53 coordination numbers. No formation energy or thermal conductivity was compared.", "properties": {"density": {"bar": "met", "least_change_taken_as_resolved": "12%"}, "Young's modulus": {"bar": "missed, with an error in a change of 21% (23% among films), against a bar of 11% and 64% for predicting no change", "least_change_taken_as_resolved": "26%"}, "refractive index": {"bar": "missed, with an error in a change of 4.1% among films, against a bar of 3.5% and 19% for predicting no change", "least_change_taken_as_resolved": "7%"}, "dielectric constant κ": {"bar": "missed, with an error in a change of 37% (45% among films), against a bar of 15% and 90% for predicting no change", "least_change_taken_as_resolved": "57%"}, "Tauc gap": {"bar": "missed, with an error in a change of 23%, against a bar of 9% and 39% for predicting no change", "least_change_taken_as_resolved": "26%"}, "mean bond length": {"bar": "missed, with an error in a change of 2.7% among films, against a bar of 2% and 22% for predicting no change", "least_change_taken_as_resolved": "4%"}, "mean coordination number": {"bar": "missed, with an error in a change of 13% (15% among films), against a bar of 10% and 69% for predicting no change", "least_change_taken_as_resolved": "17%"}}}, "atoms_in_the_cell": {"Hf": 27, "O": 66, "Y": 8}, "density_g_per_cm3": 8.615, "youngs_modulus_gpa": 147.468, "mean_coordination": 6.4, "mean_bond_length_angstrom": 2.162, "formation_energy_ev_per_atom": -3.773, "static_dielectric_constant": 19.075, "refractive_index": 2.076, "tauc_gap_ev": 5.379, "bulk_modulus_gpa": 128.296, "shear_modulus_gpa": 56.353, "electronic_dielectric_constant": 4.185, "hse06_gap_between_levels_at_gamma_ev": 5.368, "failures": [], "structure_from_the_learned_potential": {"cubic_cell_side_angstrom": 10.863, "positions_angstrom": {"Hf": [[5.711, 0.078, 3.556], [5.829, 0.432, 8.51], [3.585, 2.674, 9.699], [5.256, 6.375, 5.021], [3.543, 2.308, 6.114], [7.852, 3.608, 5.594], [5.84, 1.57, 0.81], [2.112, 4.951, 5.038], [6.556, 4.939, 8.782], [3.313, 10.27, 0.569], [1.237, 5.318, 0.368], [8.17, 4.579, 0.648], [5.928, 8.123, 7.914], [3.741, 9.626, 5.645], [0.854, 8.289, 6.316], [7.308, 6.957, 2.607], [7.181, 9.534, 0.721], [8.67, 10.498, 5.922], [0.088, 2.113, 5.573], [10.19, 5.182, 3.581], [9.936, 7.925, 1.317], [8.461, 2.171, 8.566], [3.609, 5.889, 7.988], [0.172, 2.345, 0.049], [8.827, 1.951, 2.689], [1.048, 0.283, 8.243], [8.811, 7.346, 5.512]], "O": [[9.286, 7.058, 3.521], [7.918, 8.734, 6.93], [4.527, 7.862, 6.292], [2.833, 5.768, 1.577], [6.149, 4.58, 5.118], [8.412, 4.083, 9.474], [7.985, 4.959, 2.801], [3.103, 8.324, 0.787], [6.171, 7.864, 1.077], [7.237, 2.315, 4.169], [1.52, 1.547, 4.28], [4.44, 0.802, 10.148], [7.163, 10.406, 4.732], [1.769, 1.86, 9.535], [1.93, 9.048, 4.667], [7.406, 0.482, 1.956], [5.078, 9.961, 7.306], [4.414, 7.511, 9.128], [1.913, 6.872, 7.379], [10.436, 1.107, 1.657], [4.935, 1.783, 2.708], [10.403, 0.548, 6.783], [1.175, 4.212, 3.456], [6.523, 9.552, 9.464], [10.105, 1.329, 9.386], [6.984, 3.422, 7.464], [1.778, 3.359, 0.761], [6.321, 5.101, 10.825], [5.464, 6.026, 2.901], [0.617, 8.872, 2.098], [8.524, 6.506, 0.847], [3.331, 6.425, 4.475], [6.946, 7.391, 4.659], [0.654, 6.475, 4.772], [4.53, 4.419, 9.092], [9.651, 3.233, 4.213], [9.783, 3.49, 1.343], [8.945, 5.317, 5.531], [4.41, 0.713, 5.206], [2.045, 10.198, 9.867], [7.392, 6.804, 8.762], [6.983, 1.558, 9.906], [3.625, 3.506, 4.381], [2.358, 0.447, 1.882], [4.422, 3.02, 0.612], [7.603, 0.684, 7.439], [9.412, 2.985, 6.947], [3.26, 4.346, 6.728], [0.143, 9.187, 8.19], [4.563, 9.352, 3.813], [5.282, 10.446, 1.304], [0.077, 7.202, 10.373], [1.847, 1.644, 6.864], [0.155, 4.204, 9.81], [0.207, 6.174, 1.925], [2.216, 9.758, 7.085], [10.019, 9.011, 5.343], [10.06, 6.97, 7.182], [5.589, 6.004, 7.235], [2.523, 5.908, 9.793], [8.237, 8.798, 2.25], [9.045, 9.22, 10.773], [0.724, 3.998, 6.187], [4.48, 1.957, 7.901], [7.212, 2.935, 1.491], [9.655, 0.733, 4.31]], "Y": [[2.665, 2.566, 2.623], [10.458, 4.875, 7.762], [5.837, 3.805, 3.111], [1.84, 8.1, 9.434], [4.536, 6.488, 0.453], [9.158, 8.178, 8.897], [2.129, 7.454, 2.869], [0.603, 10.667, 3.242]]}}, "structure_relaxed_by_dft": {"cubic_cell_side_angstrom": 10.828, "positions_angstrom": {"Hf": [[5.7, 0.078, 3.547], [5.742, 0.477, 8.484], [3.502, 2.743, 9.798], [5.236, 6.365, 5.006], [3.514, 2.304, 6.108], [7.81, 3.585, 5.563], [5.835, 1.578, 0.818], [2.096, 4.935, 5.005], [6.535, 4.909, 8.757], [3.311, 10.228, 0.576], [1.212, 5.306, 0.363], [8.194, 4.557, 0.621], [5.917, 8.114, 7.901], [3.738, 9.594, 5.627], [0.852, 8.249, 6.288], [7.277, 6.942, 2.579], [7.156, 9.516, 0.693], [8.628, 10.456, 5.929], [0.071, 2.099, 5.57], [10.14, 5.153, 3.53], [9.905, 7.922, 1.332], [8.429, 2.13, 8.53], [3.606, 5.869, 7.951], [0.19, 2.316, 0.04], [8.808, 1.945, 2.69], [1.049, 0.262, 8.209], [8.784, 7.318, 5.479]], "O": [[9.256, 7.048, 3.487], [7.893, 8.691, 6.922], [4.501, 7.825, 6.301], [2.805, 5.716, 1.578], [6.133, 4.573, 5.077], [8.39, 4.055, 9.42], [7.953, 4.949, 2.778], [3.099, 8.275, 0.784], [6.162, 7.833, 1.042], [7.199, 2.285, 4.147], [1.526, 1.561, 4.275], [4.388, 0.874, 10.175], [7.146, 10.349, 4.715], [1.731, 1.818, 9.478], [1.926, 9.029, 4.644], [7.375, 0.478, 1.955], [5.074, 9.94, 7.263], [4.393, 7.478, 9.107], [1.911, 6.843, 7.349], [10.407, 1.112, 1.662], [4.922, 1.774, 2.705], [10.332, 0.545, 6.809], [1.165, 4.196, 3.405], [6.451, 9.551, 9.443], [10.036, 1.305, 9.405], [6.944, 3.401, 7.43], [1.893, 3.317, 0.628], [6.339, 5.083, 10.807], [5.424, 6.026, 2.872], [0.635, 8.872, 2.071], [8.525, 6.485, 0.84], [3.31, 6.421, 4.47], [6.925, 7.362, 4.635], [0.643, 6.454, 4.743], [4.521, 4.4, 9.081], [9.609, 3.222, 4.199], [9.835, 3.535, 1.392], [8.908, 5.292, 5.503], [4.393, 0.713, 5.19], [2.075, 10.155, 9.826], [7.374, 6.773, 8.745], [6.937, 1.571, 9.862], [3.621, 3.511, 4.362], [2.356, 0.46, 1.871], [4.48, 3.106, 0.682], [7.528, 0.688, 7.403], [9.373, 2.963, 6.914], [3.241, 4.332, 6.696], [0.16, 9.13, 8.169], [4.574, 9.288, 3.806], [5.267, 10.408, 1.302], [0.093, 7.148, 10.34], [1.806, 1.634, 6.836], [0.115, 4.171, 9.804], [0.216, 6.187, 1.926], [2.213, 9.728, 7.055], [9.988, 8.982, 5.321], [10.036, 6.937, 7.142], [5.585, 5.979, 7.204], [2.501, 5.844, 9.743], [8.206, 8.786, 2.238], [9.024, 9.197, 10.728], [0.71, 3.988, 6.156], [4.389, 1.961, 7.908], [7.261, 2.912, 1.471], [9.631, 0.735, 4.326]], "Y": [[2.664, 2.575, 2.612], [10.397, 4.851, 7.735], [5.808, 3.81, 3.063], [1.868, 8.061, 9.404], [4.528, 6.432, 0.469], [9.159, 8.105, 8.887], [2.122, 7.431, 2.853], [0.618, 10.63, 3.262]]}}, "run_times": ["melt and quench on the learned potential PET-MAD-S 1.6 (with VASP's single points, to correct its pressure), 6 runs (96 to 104 atoms): 4,569 to 9,060 s each on 4 vCPUs (Intel Xeon).", "r²SCAN+rVV10 relaxation in VASP, 6 runs (96 to 104 atoms): 366 to 579 s each on 16 vCPUs (AMD EPYC, Intel Xeon).", "r²SCAN response to a field in VASP, 4 runs (96 to 101 atoms): 817 to 2,131 s each on 16 vCPUs (AMD EPYC, Intel Xeon).", "r²SCAN+rVV10 force constants in VASP, 4 runs (96 to 101 atoms): 874 to 1,037 s each on 16 vCPUs (AMD EPYC).", "r²SCAN+rVV10 elastic constants in VASP, 6 runs (96 to 104 atoms): 970 to 1,853 s each on 16 vCPUs (AMD EPYC, Intel Xeon).", "HSE06 levels in VASP, 4 runs (96 to 101 atoms): 330 to 650 s each on 16 vCPUs (AMD EPYC, Intel Xeon).", "r²SCAN optical spectrum in VASP, 4 runs (96 to 101 atoms): 441 to 854 s each on 16 vCPUs (AMD EPYC, Intel Xeon)."]}